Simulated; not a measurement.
{"formula": "YCu2O4", "space_group": "I4_1/a", "property": "phonon spectrum", "method": {"name": "harmonic phonons by finite displacements in r²SCAN", "program": "The DFT code for the forces and phonopy 4.13 for the interpolation, with our own scripts for the force constants and sums", "known_error": "In our tests of r²SCAN on magnetic insulators, mostly with a U, the highest optical frequency at Γ, without any longitudinal shift, was typically 1% from the measured one and at worst 35% (17 crystals), and the entropy, which lacks the spins' part, up to 22% too low (4)."}, "notes": ["The force constants are from frozen waves at 6 distinct wavevectors, on a superlattice that is at least 11 Å across.", "Its magnetic state has less symmetry than its space group, as has any distortion that comes with it, which can split modes, and where it makes two kinds of one named point, the softer is listed.", "The LO–TO splitting is from Born charges and ε∞ found by perturbation theory with PBEsol+U, on the crystal as relaxed in PBEsol+U, with a U of 7 eV on Cu, so the longitudinal modes and the highest frequency are less sure than the rest.", "The sums over the modes are given whether or not the crystal survives to each temperature, and leave out anharmonicity, thermal expansion and the spins' part.", "An instability between the calculated wavevectors could be missed, as could a weak one to a uniform strain.", "The Debye temperature is that of a Debye spectrum with the same mean frequency, and can lie far from the usual one, which rests on the sound waves.", "The dispersion's lines are in the reciprocal axes of the conventional cell, and run from Γ up to the wave that doubles the primitive cell. A point with * is interpolated, which is least sure for the lowest branches, and can make a real mode imaginary. At ζ = 0 the longitudinal modes have their shift for that direction. The moments make some equivalent directions unlike. Each line is only one of those, and its indices don't say which.", "Wavevectors q are in the reciprocal axes of the conventional cell.", "The remaining notes are on the crystal's structure and ground state.", "r²SCAN can choose the wrong magnetic order, or give one to a crystal that really has none."], "caution": "The crystal's structure or ground state is in some doubt; see the notes after the results.", "values": {"has_imaginary_modes": false, "highest_frequency_cm-1": 655, "optical_frequencies_at_gamma_cm-1": [155, 158, 174, 179, 189, 190, 194, 198, 198, 202, 210, 212, 264, 272, 294, 310, 324, 333, 333, 359, 381, 395, 421, 436, 445, 468, 478, 506, 507, 510, 519, 531, 533, 550, 587, 598, 611, 621, 652], "frequencies_at_zone_boundary_cm-1": {"q = (1/2, 0, 1/2)": [90, 112, 118, 127, 135, 162, 170, 170, 179, 190, 203, 205, 211, 220, 224, 226, 252, 296, 299, 326, 338, 363, 379, 385, 397, 413, 420, 439, 460, 475, 484, 496, 515, 528, 557, 558, 581, 593, 601, 602, 628, 655], "q = (0, 0, 1)": [109, 110, 121, 122, 154, 163, 168, 173, 178, 184, 184, 193, 196, 212, 241, 241, 243, 251, 319, 342, 344, 371, 380, 383, 393, 405, 414, 441, 470, 473, 484, 501, 502, 519, 557, 571, 579, 590, 596, 601, 638, 649], "q = (1/2, 1/2, 0)": [122, 122, 128, 128, 156, 156, 159, 159, 176, 176, 195, 195, 209, 209, 237, 237, 277, 277, 325, 325, 348, 348, 379, 379, 395, 395, 416, 416, 479, 479, 501, 501, 518, 518, 545, 545, 583, 583, 618, 618, 639, 639]}, "dispersion_cm-1": {"(ζ, 0, 0)": {"ζ = 0": [0, 0, 0, 156, 158, 174, 179, 190, 193, 194, 198, 199, 204, 210, 212, 271, 289, 294, 310, 324, 333, 333, 363, 392, 395, 421, 436, 445, 469, 478, 506, 510, 519, 524, 531, 533, 550, 598, 611, 618, 633, 652], "ζ = 1/2*": [87, 95, 132, 136, 151, 153, 156, 169, 180, 189, 193, 199, 207, 220, 234, 235, 258, 285, 311, 334, 337, 354, 371, 392, 402, 411, 427, 431, 470, 478, 481, 489, 522, 524, 551, 557, 567, 588, 606, 619, 637, 648], "ζ = 1": [109, 110, 121, 122, 154, 163, 168, 173, 178, 184, 184, 193, 196, 212, 241, 241, 243, 251, 319, 342, 344, 371, 380, 383, 393, 405, 414, 441, 470, 473, 484, 501, 502, 519, 557, 571, 579, 590, 596, 601, 638, 649]}, "(ζ, ζ, 0)": {"ζ = 0": [0, 0, 0, 155, 158, 174, 181, 190, 194, 197, 198, 199, 202, 210, 212, 269, 288, 294, 310, 324, 333, 333, 360, 395, 396, 421, 436, 445, 478, 482, 506, 510, 519, 522, 531, 533, 550, 598, 607, 611, 636, 652], "ζ = 1/4*": [71, 73, 123, 137, 157, 160, 166, 172, 173, 187, 197, 199, 209, 218, 230, 251, 270, 295, 308, 333, 345, 345, 362, 395, 406, 407, 421, 421, 480, 495, 498, 501, 513, 516, 543, 551, 562, 585, 602, 626, 641, 643], "ζ = 1/2": [122, 122, 128, 128, 156, 156, 159, 159, 176, 176, 195, 195, 209, 209, 237, 237, 277, 277, 325, 325, 348, 348, 379, 379, 395, 395, 416, 416, 479, 479, 501, 501, 518, 518, 545, 545, 583, 583, 618, 618, 639, 639]}, "(0, 0, ζ)": {"ζ = 0": [0, 0, 0, 155, 161, 174, 179, 189, 190, 195, 199, 200, 202, 210, 222, 264, 272, 294, 314, 324, 333, 333, 359, 381, 395, 428, 436, 451, 468, 478, 507, 508, 510, 531, 532, 533, 550, 587, 598, 621, 634, 652], "ζ = 1/2*": [56, 61, 133, 150, 164, 166, 171, 174, 178, 183, 190, 195, 203, 204, 214, 251, 256, 293, 319, 319, 335, 357, 369, 396, 397, 405, 420, 456, 472, 483, 489, 496, 503, 526, 536, 557, 558, 595, 611, 621, 628, 642], "ζ = 1": [109, 110, 121, 122, 154, 163, 168, 173, 178, 184, 184, 193, 196, 212, 241, 241, 243, 251, 319, 342, 344, 371, 380, 383, 393, 405, 414, 441, 470, 473, 484, 501, 502, 519, 557, 571, 579, 590, 596, 601, 638, 649]}}, "density_of_states": {"bin_width_cm-1": 40, "percent_of_modes": [0, 1, 4, 9, 13, 9, 5, 4, 7, 7, 7, 5, 7, 7, 6, 7, 2]}, "mean_frequency_cm-1": 352, "mean_frequency_by_element_cm-1": {"Y": 184, "Cu": 252, "O": 444}, "debye_temperature_of_the_mean_frequency_K": 675, "widest_gap_cm-1": 0, "zero_point_energy_meV_per_atom": 65.4, "vibrational_free_energy_meV_per_atom": {"50 K": 65, "100 K": 64, "200 K": 56, "298 K": 41, "600 K": -43, "1000 K": -209}, "vibrational_entropy_J_per_K_mol_atoms": {"50 K": 0.8, "100 K": 3.9, "200 K": 11.6, "298 K": 18.5, "600 K": 33.6, "1000 K": 45.8}, "isochoric_heat_capacity_J_per_K_mol_atoms": {"50 K": 2.2, "100 K": 7.3, "200 K": 15.2, "298 K": 19.3, "600 K": 23.2, "1000 K": 24.3}, "isochoric_specific_heat_at_298_K_J_per_g_K": 0.482, "mean_on_site_force_constant_N_per_m": {"Y": 200, "Cu": 318, "O": 202}, "rms_displacement_along_one_axis_at_298_K_Å": {"Y": 0.064, "Cu": 0.065, "O": 0.074}, "rms_displacement_along_one_axis_at_0_K_Å": {"Y": 0.034, "Cu": 0.037, "O": 0.053}, "rms_displacement_by_axis_at_298_K_Å": {"Y": {"c": 0.06, "perpendicular to c": 0.066}, "Cu": {"c": 0.057, "perpendicular to c": 0.069}, "O": {"c": 0.066, "perpendicular to c": 0.078}}}, "structure": {"origin_choice": 2, "cell": {"a": 5.637, "c": 9.561}, "sites": [["Y", "4a", 0, 0.25, 0.125], ["Cu", "8d", 0, 0, 0.5], ["O", "16f", 0.1465, 0.0405, 0.3232]], "relaxed_in": "r²SCAN", "starting_structure": "a calculated one from the Alexandria database"}, "ground_state": {"method": "r²SCAN", "program": "dft", "energy_above_hull_meV_per_atom": 0, "magnetic_order": "antiferromagnetic"}, "notes_on_the_results": {"notes": ["The optical frequencies at Γ are without the shift of the longitudinal modes, which takes none above the highest.", "The zone's boundary is listed only where a wave doubles the cell. The softest mode there has 52% of its kinetic energy on Y, 25% on Cu and 23% on O, and moves the atoms mostly perpendicular to c.", "The spectrum has no gap wider than 6 cm⁻¹.", "The forces are those of its calculated antiferromagnetic order at 0 K.", "The remaining notes are on the crystal's structure and ground state.", "In its magnetic order, a distortion strains the crystal by up to 1.8% and shifts atoms by up to 0.05 Å, which is averaged out in the structure that is given.", "Without a U, the gap in r²SCAN of a compound with moments on an open d shell can be several times too narrow."]}, "run_times": {"this_property": ["r²SCAN single point, 114 runs (spin-polarised): from 37 s (14 atoms, 384 k-points) to 3.7 min (28 atoms, 192 k-points) on 16 vCPUs, summing to 2.8 h.", "PBEsol+U single point, 4 runs (14 atoms, spin-polarised): from 9 s (36 k-points, light settings) to 17 s (60 k-points) on 4 vCPUs (AMD EPYC), summing to 48 s.", "PBEsol+U single point, 2 runs (14 atoms, spin-polarised): 16 s (245 k-points) and 24 s (256 k-points) on 16 vCPUs (AMD EPYC).", "PBEsol+U search for the lowest filling of the orbitals, 2 runs (14 atoms, 16 k-points, spin-polarised, light settings): 7 to 16 s each on 4 vCPUs (AMD EPYC).", "PBEsol+U relaxation (14 atoms, 120 k-points, spin-polarised, 7 steps): 25 s on 16 vCPUs (AMD EPYC).", "PBEsol+U single point with band energies, 3 runs (14 atoms, 245 k-points, spin-polarised): from 15 s (bands at 52 k-points) to 49 s (bands at 448 k-points) on 16 vCPUs (AMD EPYC), summing to 83 s.", "PBEsol+U DFPT permittivity and Born charges with their ground state (14 atoms, 245 k-points, 768-point k-mesh for the field's response in a reduced basis, spin-polarised): 8.6 min on 32 vCPUs (AMD EPYC).", "phonopy, phonon spectrum and thermal properties from given force constants (14 atoms): 5 s on 4 vCPUs (AMD EPYC).", "phonopy, phonon density of states from given force constants (14 atoms): 3 s on 4 vCPUs (AMD EPYC).", "phonopy, phonon dispersion from given force constants (14 atoms): 2 s on 4 vCPUs (AMD EPYC).", "Together these used 50 vCPU-hours."]}}